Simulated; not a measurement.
{"formula": "CrGeOS", "space_group": "Imm2", "property": "electric field gradients and quadrupole couplings", "method": {"name": "r²SCAN+rVV10", "program": "dft", "known_error": "In our tests on 74 crystals, none a known magnet or with a U, 83 quadrupole couplings lay typically 10% from the measured ones, but small ones can be far off, and in four salts with nearly degenerate d orbitals Fe's Mössbauer splittings were mostly 1.6 to 3 times too large."}, "notes": ["The gradients are for atoms at rest. Vzz is the tensor's principal value of largest size. A coupling is the size of eQVzz/h, for the isotope's tabulated quadrupole moment Q (Stone, IAEA, INDC(NDS)-0833, 2021).", "The gradients are those of the magnetic state, whose order, uneven filling of the orbitals or slight distortion can give a site a gradient or an asymmetry that the structure's symmetry forbids. Where it makes a site's atoms differ, the largest is given. An NQR line leaves out the hyperfine field of that order, which would split it.", "The remaining notes are on the crystal's structure and ground state.", "Without a U, r²SCAN+rVV10 can turn an insulating sulfide or selenide with moments into a metal, as r²SCAN did GaV₄S₈ in our tests, though most such metals had no gap in HSE06 either.", "r²SCAN+rVV10 can give a metal moments that are too large, or that the real one lacks, and can choose the wrong order."], "caution": "Some of these results are doubtful; see the notes after them.", "values": {"sites": {"Cr": {"Vzz_1e21_V_per_m2": 0.83, "asymmetry": 0.23, "isotope": "53Cr", "quadrupole_coupling_size_MHz": 3.02, "highest_NQR_line_MHz": 1.52}, "Ge": {"Vzz_1e21_V_per_m2": 4.15, "asymmetry": 0.63, "isotope": "73Ge", "quadrupole_coupling_size_MHz": 19.7, "highest_NQR_line_MHz": 3.17}, "O": {"Vzz_1e21_V_per_m2": -8.08, "asymmetry": 0.43, "Vzz_axis": "along b", "isotope": "17O", "quadrupole_coupling_size_MHz": 5.0, "highest_NQR_line_MHz": 1.45}, "S": {"Vzz_1e21_V_per_m2": -0.78, "asymmetry": 0.54, "isotope": "33S", "quadrupole_coupling_size_MHz": 1.31, "highest_NQR_line_MHz": 0.688}}}, "structure": {"cell": {"a": 3.123, "b": 3.148, "c": 13.726}, "sites": [["Cr", "2a", 0, 0, 0], ["Ge", "2b", 0, 0.5, 0.2734], ["O", "2a", 0, 0, 0.858], ["S", "2a", 0, 0, 0.5555]], "relaxed_in": "r²SCAN+rVV10", "starting_structure": "a calculated one from the Alexandria database"}, "ground_state": {"method": "r²SCAN+rVV10", "program": "dft", "energy_above_hull_meV_per_atom": 459, "magnetic_order": "antiferromagnetic"}, "notes_on_the_results": {"notes": ["By Löwdin's projections, O's p orbital along the axis of Vzz holds 1.80 electrons, and the two across it 1.58 each on average. These counts move charge from anions to cations, so they compare only between sites with like neighbours, and to about 0.03 electron. In our tests such counts followed large changes of a gradient, but not always those of about 10%.", "At Cr, Ge and S, a coarser mesh of k-points may change the gradient by up to a quarter, or by 0.04 × 10²¹ V/m² where it is small.", "The remaining notes are on the crystal's structure and ground state.", "Another structure of this formula, one from Alexandria in space group Cm, lies 73 meV per atom below the crystal."]}, "run_times": {"this_property": ["r²SCAN+rVV10 single point with electric field gradients, 2 runs (8 atoms, spin-polarised): 1.9 min (1,350 k-points) and 2.7 min (2,940 k-points) on 16 vCPUs (Intel Xeon).", "r²SCAN+rVV10 single point (8 atoms, 672 k-points, spin-polarised): 62 s on 16 vCPUs (Intel Xeon).", "Together these used 89 vCPU-minutes."]}}